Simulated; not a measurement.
{"material": "amorphous As₂₁Ge₅Te₇₄", "family": "selector and phase-change alloys", "design": {"base": "Te", "second": "Ge", "second_percent": 5, "third": "As", "third_percent": 21, "fourth": null, "fourth_percent": 0}, "nominal_atomic_percent": {"As": 21.0, "Ge": 5.0, "Te": 74.0}, "method": "One cell of this glass, which learned potentials quenched from the melt and DFT then relaxed. One cell's values scatter about the glass's. The melts were cooled under a load, which was chosen to bring six trial glasses near their measured densities. So fast a quench leaves more disorder than a real glass has, and the composition may really crystallise or unmix. VASP then calculated the cells in r²SCAN+rVV10 at one k-point, without spin. A cell counts as relaxed if no force is over 0.15 eV/Å. A learned potential proposes how the ions follow a strain or a field, and directions in which it slides are pinned. That can leave one cell's modulus a fifth too high. The moduli are Voigt's averages, an upper bound. Neighbours are counted within 0.4 Å of the sum of their covalent radii but not across four-membered rings, and their means are over the atoms. The mean bond length averages each kind of bond's median. The formation energy is from the elements' crystals and molecules, whose runs had their own cutoff and k-meshes, with no correction. The electrons' responses are plain r²SCAN's. The spectrum is of independent electrons on a finer mesh, with the empty bands raised by HSE06's shift. Tauc's line is fitted where α is 100,000 to 400,000 per cm. The index is at 1550 nm, from that spectrum alone. The index leaves out the defects' absorption, below the Tauc gap or under 0.25 eV in r²SCAN. A nearly gapless cell's index can be a fifth from the others'.", "check_against_measurements": {"summary": "Against measurements on chalcogenide films and glasses, this method's mean error, and its root-mean-square error in a change, were: density 3% low and 4% (32 cases, and 1 with no value); Young's modulus 14% low and 20% (32 cases); index 7% high and 11% (18 cases); dielectric constant κ 4% high and 24% (8 cases, and 2 with no value); Tauc gap 22% low and 29% (27 cases). Over amorphous materials of all sorts, they were 1% high and 2% for 50 bond lengths, and 1% high and 13% for 53 coordination numbers. Between like materials the Tauc gap did no better than predicting no change. There were too few cases to judge dielectric constant κ. No formation energy or thermal conductivity was compared.", "properties": {"density": {"bar": "met", "least_change_taken_as_resolved": "10%"}, "Young's modulus": {"bar": "missed, with an error in a change of 20%, against a bar of 13% and 44% for predicting no change", "least_change_taken_as_resolved": "22%"}, "refractive index": {"bar": "missed, with an error in a change of 11%, against a bar of 3.5% and 22% for predicting no change", "least_change_taken_as_resolved": "13%"}, "mean bond length": {"bar": "missed, with an error in a change of 2.7% among films, against a bar of 2% and 22% for predicting no change", "least_change_taken_as_resolved": "4%"}, "mean coordination number": {"bar": "missed, with an error in a change of 13% (15% among films), against a bar of 10% and 69% for predicting no change", "least_change_taken_as_resolved": "17%"}}, "failed": {"Tauc gap, between like materials": "an error in a change of 29%, against a bar of 9% and 24% for predicting no change"}}, "atoms_in_the_cell": {"As": 22, "Ge": 5, "Te": 76}, "density_g_per_cm3": 5.493, "youngs_modulus_gpa": 20.344, "mean_coordination": 2.524, "mean_bond_length_angstrom": 2.72, "formation_energy_ev_per_atom": 0.112, "refractive_index": 4.495, "tauc_gap_ev": 0.676, "bulk_modulus_gpa": 16.446, "shear_modulus_gpa": 7.862, "hse06_gap_between_levels_at_gamma_ev": 0.276, "failures": ["It gave no response to a field. Its gap in r²SCAN is under 0.25 eV, which is too narrow for a finite field."], "structure_from_the_learned_potential": {"cubic_cell_side_angstrom": 15.01, "positions_angstrom": {"As": [[0.412, 11.892, 12.296], [7.759, 6.865, 13.939], [5.216, 14.299, 8.328], [13.897, 3.516, 11.968], [12.791, 10.549, 1.401], [14.001, 2.999, 6.038], [7.064, 0.365, 0.139], [14.494, 5.897, 12.248], [12.211, 6.604, 11.691], [6.418, 6.637, 2.964], [8.323, 11.674, 7.686], [5.46, 6.228, 14.742], [6.407, 11.682, 6.109], [4.582, 11.979, 7.756], [9.219, 12.702, 14.898], [14.074, 2.592, 3.577], [2.307, 1.845, 2.854], [1.67, 13.768, 13.233], [6.323, 8.413, 4.667], [0.261, 12.935, 8.352], [1.126, 4.026, 3.346], [10.322, 4.258, 10.726]], "Ge": [[10.426, 3.397, 7.436], [5.383, 0.211, 3.992], [13.319, 14.043, 0.261], [11.268, 9.434, 3.081], [13.321, 9.896, 9.836]], "Te": [[3.939, 13.888, 2.347], [7.546, 5.37, 11.774], [2.904, 12.724, 5.855], [9.346, 0.032, 2.699], [7.119, 14.156, 5.613], [7.811, 13.118, 12.681], [2.016, 5.675, 10.273], [8.326, 2.782, 5.836], [3.38, 10.438, 4.144], [7.587, 13.635, 9.304], [0.01, 7.988, 1.375], [14.743, 11.743, 6.043], [3.701, 6.731, 12.892], [12.807, 3.618, 9.569], [4.544, 3.415, 1.769], [6.922, 12.981, 1.319], [0.081, 10.455, 2.701], [4.526, 0.646, 14.518], [3.74, 4.102, 8.893], [5.192, 1.455, 11.882], [2.301, 8.197, 5.33], [5.171, 8.333, 11.108], [5.486, 5.93, 7.629], [4.781, 4.937, 4.104], [11.762, 0.437, 8.02], [7.481, 9.44, 8.79], [3.683, 14.194, 10.528], [7.017, 1.779, 2.459], [9.462, 11.099, 4.038], [8.927, 1.98, 10.085], [1.276, 4.312, 5.955], [9.344, 5.792, 4.103], [2.679, 0.501, 7.45], [14.628, 0.444, 7.777], [2.802, 10.877, 0.387], [1.259, 2.544, 11.375], [10.324, 1.954, 14.272], [14.05, 5.397, 14.845], [9.456, 5.613, 8.678], [12.998, 12.461, 13.223], [12.591, 9.165, 12.27], [1.919, 4.808, 0.047], [7.297, 9.944, 2.699], [1.221, 9.716, 13.512], [4.938, 11.757, 13.702], [8.474, 7.667, 5.982], [12.733, 8.418, 4.974], [9.899, 7.501, 1.966], [0.192, 0.26, 3.827], [0.84, 13.973, 0.805], [11.994, 11.518, 6.314], [9.785, 10.186, 14.649], [13.622, 6.41, 3.323], [0.705, 9.092, 9.332], [12.025, 12.941, 2.213], [12.166, 4.835, 5.882], [10.181, 13.024, 11.276], [11.247, 6.397, 14.12], [12.986, 12.479, 9.555], [7.537, 9.298, 12.978], [4.767, 8.13, 1.451], [12.985, 1.604, 0.044], [9.698, 9.188, 10.521], [3.808, 8.168, 7.644], [14.971, 0.091, 11.774], [11.146, 14.119, 5.724], [1.301, 2.029, 0.277], [6.739, 3.416, 13.557], [11.112, 0.611, 11.648], [4.176, 11.13, 11.163], [6.756, 2.77, 8.163], [3.912, 1.928, 5.398], [10.436, 3.928, 1.414], [11.587, 8.58, 8.412], [14.594, 6.498, 8.952], [10.742, 2.193, 3.625]]}}, "structure_relaxed_by_dft": {"cubic_cell_side_angstrom": 15.24, "positions_angstrom": {"As": [[0.017, 12.194, 12.69], [7.774, 6.84, 14.433], [5.136, 14.372, 8.426], [14.373, 3.751, 12.369], [12.968, 11.05, 1.689], [14.431, 2.771, 6.231], [7.103, 0.218, 0.042], [14.798, 6.211, 12.532], [12.495, 6.841, 11.738], [6.48, 6.669, 3.225], [8.281, 12.014, 7.875], [5.46, 6.255, 15.226], [6.514, 12.005, 6.123], [4.59, 12.089, 7.717], [9.594, 12.657, 14.992], [14.368, 2.116, 3.803], [2.523, 2.093, 2.797], [1.583, 13.92, 13.497], [6.684, 8.59, 4.77], [0.264, 12.646, 7.769], [0.883, 3.861, 3.31], [11.036, 3.994, 11.032]], "Ge": [[10.496, 3.367, 7.214], [5.229, 0.132, 3.984], [13.508, 14.547, 0.573], [11.864, 9.85, 3.646], [13.498, 10.169, 9.684]], "Te": [[4.133, 13.852, 2.209], [7.603, 5.345, 12.286], [2.959, 12.914, 5.807], [9.232, 0.039, 2.744], [7.021, 14.548, 5.75], [8.202, 12.974, 12.782], [2.211, 5.88, 10.47], [8.241, 3.071, 5.829], [3.639, 10.809, 4.07], [7.44, 13.838, 9.577], [14.826, 8.468, 1.186], [13.949, 11.89, 5.682], [3.645, 6.713, 13.389], [13.372, 3.286, 9.983], [4.41, 3.809, 1.888], [7.241, 12.972, 1.064], [0.157, 10.929, 2.617], [4.571, 0.306, 14.582], [3.788, 4.182, 8.953], [5.037, 1.288, 11.93], [2.515, 8.588, 5.29], [5.489, 8.045, 11.433], [5.583, 5.937, 7.675], [4.88, 4.924, 4.45], [10.929, 0.98, 8.192], [7.465, 9.684, 8.819], [3.379, 14.268, 10.5], [6.908, 1.644, 2.345], [9.797, 11.232, 4.551], [9.552, 1.784, 10.793], [1.247, 4.375, 5.898], [9.379, 5.645, 4.54], [2.555, 0.485, 7.984], [15.081, 0.028, 7.514], [2.854, 11.081, 0.244], [1.517, 2.783, 11.748], [10.489, 2.024, 14.526], [14.017, 5.778, 15.038], [9.978, 5.222, 8.995], [12.973, 12.887, 13.863], [12.834, 9.453, 12.099], [1.725, 5.302, 0.158], [8.237, 9.547, 2.762], [1.057, 10.002, 13.772], [5.055, 11.609, 13.687], [8.534, 7.568, 6.381], [13.62, 8.681, 5.242], [10.668, 7.692, 2.635], [0.571, 15.16, 3.865], [0.848, 14.519, 0.958], [11.535, 12.732, 6.742], [10.039, 10.083, 14.919], [13.585, 6.732, 3.189], [0.531, 9.261, 8.799], [12.169, 13.496, 2.534], [12.472, 4.52, 5.863], [10.424, 12.901, 11.096], [11.31, 6.513, 14.009], [13.753, 12.774, 9.71], [7.768, 9.173, 13.215], [4.893, 8.157, 1.696], [13.161, 1.825, 15.235], [9.752, 9.417, 10.436], [3.922, 8.26, 7.639], [0.213, 0.286, 11.929], [12.086, 0.121, 5.667], [1.382, 2.469, 0.257], [6.352, 3.263, 13.709], [11.5, 0.076, 12.023], [4.301, 10.615, 11.298], [6.802, 2.989, 8.191], [3.73, 1.778, 5.419], [9.91, 3.969, 1.197], [11.469, 9.565, 8.112], [15.077, 6.566, 9.093], [10.715, 2.299, 3.345]]}}, "run_times": ["melt and quench on a learned NEP in LAMMPS, and an anneal on PET-MAD-S 1.6, 6 runs (97 to 103 atoms): 909 to 1,011 s each on 4 vCPUs (AMD EPYC).", "r²SCAN+rVV10 relaxation in VASP, 6 runs (97 to 103 atoms): 2,073 to 4,472 s each on 16 vCPUs (AMD EPYC).", "r²SCAN response to a field in VASP (97 atoms): 4,764 s on 16 vCPUs (AMD EPYC).", "r²SCAN+rVV10 force constants in VASP (97 atoms): 982 s on 16 vCPUs (AMD EPYC).", "r²SCAN+rVV10 elastic constants in VASP, 6 runs (97 to 103 atoms): 965 to 2,617 s each on 16 vCPUs (AMD EPYC, Intel Xeon).", "HSE06 levels in VASP, 4 runs (97 to 103 atoms): 225 to 306 s each on 16 vCPUs (AMD EPYC, Intel Xeon).", "r²SCAN optical spectrum in VASP, 4 runs (97 to 103 atoms): 513 to 835 s each on 16 vCPUs (AMD EPYC, Intel Xeon).", "r²SCAN response to a field in VASP, with no result, 3 runs: 136 to 9,225 s each on 16 vCPUs (AMD EPYC, Intel Xeon)."]}